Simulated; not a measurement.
{"formula": "InAs", "space_group": "F-43m", "property": "a dopant's or impurity's charge states, levels and formation energy", "of": {"defect": "N on As's site"}, "series": ["Guests on As's site in InAs (F-43m)", "N on As's site in different crystals"], "results": {"r²SCAN+rVV10": {"method": {"name": "r²SCAN+rVV10 supercell at one k-point, searched from several starting structures in PBEsol, corrected for its size, and set against HSE06's band edges, with the energies of the states that are stable or nearly so from a larger supercell of 128 atoms at four k-points", "program": "VASP 6.6.1 for the supercells and the alignment of the band edges, and our DFT code for the host's permittivities, gap in HSE06 and competing phases, with our own scripts for the search, the relaxations and the size correction", "known_error": "As it's run here, against 16 measured levels of s and p elements on a site (12 in Si or Ge), this method was 0.09 eV off on average, or 7% of the gap (34% at worst), where guessing mid-gap is 31% off. That passed our mark. It gave no value for 2 more. For impurities of all sorts it missed our pass mark in Ge, since it lacked over a fifth of the levels and it often mistook the change from one guest to another: 29 levels were 24% of the gap off on average, and mostly too high. The tests of the method as it's run here weren't blind: the calculation, and our rules for which values count, were refined after results on those cases had been seen, though nothing was fitted to them. Formation energies were checked only for 8 interstitial 3d metals in Si, and were 0.43 eV (16%) from measured ones on average, and mostly too low.", "formation_energies": "They are VASP's, all raised by 0.12 eV, which is our DFT code's difference from it on single points at a charge of 0, each with its own elements. That is because VASP's PAW files here are lighter."}, "values": {"host_band_gap_in_HSE06_eV": 0.43, "stable_charges": [0], "transition_levels": [], "formation_energy_with_fermi_level_at_valence_band_top_eV": {"0": 1.85, "-1": 2.97}, "formation_energy_with_fermi_level_in_mid_gap_eV": 1.85, "growth_for_these_energies": {"favours_the_defect": "most", "chemical_potentials_from_elements_at_0_K_eV": {"N": -1.03, "As": -0.72}, "in_equilibrium_with": ["elemental In", "N₂ gas at 1000 K and 1 bar"]}}, "bader_charges": {"method": "Bader's partition of r²SCAN+rVV10's density in our DFT code, on VASP's structures and spins, in units of e. They are usually much smaller than formal charges.", "by_the_cell's_charge": {"0": {"guest": -1.42, "atom_that_it_replaces": -0.84, "nearest_neighbours": [{"element": "In", "count": 4, "mean_charge": 1.01, "in_the_perfect_crystal": 0.84}]}}}, "second_code": {"method": "Our DFT code repeated the stable states in r²SCAN+rVV10 as single points on VASP's structures and spins, with its own PAW files and its own energies of the elements. It then searched each for a lower electronic state, with the spin free and the atoms held. The structures, the band edges, any change in a larger supercell and any hydrogen-like estimate are taken from the first calculation, so those aren't checked.", "formation_energy_from_the_elements_in_mid_gap": {"VASP_eV": 1.42, "dft_eV": 1.54, "difference_as_percent": 8.8}, "search_by_charge": {"0": "It found no state more than 0.05 eV lower."}}}, "HSE06": {"method": {"name": "HSE06 supercell at one k-point, with the atoms relaxed from where r²SCAN+rVV10 left them after a search in PBEsol, and corrected for its size, with r²SCAN+rVV10's changes of energy in a larger supercell of 128 atoms at four k-points", "program": "Our DFT code, after the semilocal runs in VASP 6.6.1, with our own scripts for the search, the relaxations and the size correction", "known_error": "As it's run here, against 18 measured levels of s and p elements on a site (13 in Si or Ge), this method was 0.08 eV off on average, or 9% of the gap (36% at worst), and mostly too high, where guessing mid-gap is 32% off. That passed our mark. For impurities of all sorts it missed our pass mark in Ge, since it lacked over a fifth of the levels and it often mistook the change from one guest to another: 30 levels were 24% of the gap off on average, and mostly too high. The tests of the method as it's run here weren't blind: the calculation, and our rules for which values count, were refined after results on those cases had been seen, though nothing was fitted to them."}, "values": {"host_band_gap_eV": 0.43, "stable_charges": [0], "transition_levels": []}}, "DD-RSH-CAM": {"method": {"name": "DD-RSH-CAM supercell at one k-point, with the atoms relaxed from where r²SCAN+rVV10 left them after a search in PBEsol, and corrected for its size, with r²SCAN+rVV10's changes of energy in a larger supercell of 128 atoms at four k-points", "program": "Our DFT code, after the semilocal runs in VASP 6.6.1, with our own scripts for the search, the relaxations and the size correction", "known_error": "As it's run here, against 16 measured levels of s and p elements on a site (13 in Si or Ge), this method was 0.10 eV off on average, or 10% of the gap (42% at worst), and mostly too high, where guessing mid-gap is 31% off. That passed our mark. It gave no value for 2 more. For impurities of all sorts it missed our pass mark in Ge, since it lacked over a fifth of the levels and it often mistook the change from one guest to another: 30 levels were 23% of the gap off on average, and mostly too high. The tests of the method as it's run here weren't blind: the calculation, and our rules for which values count, were refined after results on those cases had been seen, though nothing was fitted to them."}, "values": {"host_band_gap_eV": 0.53, "stable_charges": [0], "transition_levels": []}}}, "agreement": "The functionals r²SCAN+rVV10, HSE06 and DD-RSH-CAM agree that this defect stays neutral, with no donor or acceptor level. These results aren't independent: the hybrids start from r²SCAN+rVV10's structures and spins, or from each other's, and try no other charge, and r²SCAN+rVV10 takes HSE06's band edges.", "formation_energy_from_the_elements_in_mid_gap": {"about": "The guest comes from its element at 0 K, and any atom that it replaces returns to its own, so no compound limits their chemical potentials. The Fermi level is in the middle of HSE06's gap, and each method has its own lowest charge there. The elements have r²SCAN's structures and magnetic orders in each method, but for weak moments and moves worth under 0.05 eV, and any change that r²SCAN found in a larger supercell is added in each. Unless it's noted otherwise, the r²SCAN and rev-vdW-DF2 values are VASP's, shifted by our DFT code's difference from it on single points in r²SCAN. The HSE06 value comes from the same code and supercells as its levels, with no dispersion forces. The rev-vdW-DF2 value comes from single points in VASP on r²SCAN's structures and spins, at each charge within 0.5 eV of the lowest in r²SCAN. HSE06's and rev-vdW-DF2's formation energies haven't been checked against measurements.", "r²SCAN+rVV10": {"program": "VASP, shifted towards our DFT code", "charge": 0, "energy_eV": 1.54}, "HSE06": {"program": "our DFT code", "charge": 0, "energy_eV": 1.91, "by_charge_with_fermi_level_at_valence_band_top_eV": {"0": 1.91}}, "rev-vdW-DF2": {"program": "VASP, shifted towards our DFT code", "charge": 0, "energy_eV": 1.13}, "agreement": {"on_the_sign": "they agree", "spread_eV": 0.78, "spread_as_percent_of_the_mean_size": 51}}, "explaining_quantities": {"about": "These are for the first supercell, and the charges that came out stable, except those whose energy is only an estimate. Each functional relaxes from the last one's structure, and stops once it's predicted to gain under 8 meV more (16 in r²SCAN, after its first step), so distances may be a few hundredths of an Å off its own minimum, or still the last one's. One k-point can split bonds that should be equal, by as much as 6% for a soft centre in a narrow gap, and so a splitting of that size doesn't show a real distortion. A guest's move off its site may be false too. Orbitals are Kohn–Sham ones at the supercell's one k-point, which misses the band edges, and count from that functional's own valence-band top with no correction for the cell's charge, so they aren't transition levels. The nearest atoms needn't all be bonded.", "host_band_edges_on_r²SCAN+rVV10's_structure_with_the_mean_potentials_aligned": {"r²SCAN+rVV10": {"valence_band_top_eV": 0.0, "conduction_band_bottom_eV": 0.13}, "HSE06": {"valence_band_top_eV": -0.16, "conduction_band_bottom_eV": 0.26}}, "host_static_permittivity_in_HSE06_principal_values": [14.7, 14.7, 14.7], "r²SCAN+rVV10": {"moments_and_shares": "within VASP's atomic spheres", "nearest_atoms_of_the_replaced_atom_Å": {"In": [2.63, 2.63, 2.64, 2.64]}, "by_charge": {"0": {"no_atom_moved_in_this_functional": true, "nearest_atoms_Å": {"In": [2.28, 2.28, 2.28, 2.28]}, "guest_off_its_site_Å": 0.0, "largest_move_of_a_host_atom_Å": 0.36, "the_cell's_moment_μB": 0, "highest_filled_orbital": {"eV": -0.1, "percent_on_the_guest": 1}, "lowest_empty_orbital": {"eV": 0.89, "percent_on_the_guest": 11}}}}, "HSE06": {"moments_and_shares": "Hirshfeld's and Voronoi's, in our DFT code", "nearest_atoms_of_the_replaced_atom_Å": {"In": [2.63, 2.63, 2.64, 2.64]}, "by_charge": {"0": {"nearest_atoms_Å": {"In": [2.27, 2.28, 2.28, 2.28]}, "guest_off_its_site_Å": 0.0, "largest_move_of_a_host_atom_Å": 0.36, "the_cell's_moment_μB": 0, "highest_filled_orbital": {"eV": -0.16, "percent_on_the_guest": 1}, "lowest_empty_orbital": {"eV": 1.3, "percent_on_the_guest": 10}}}}, "DD-RSH-CAM": {"moments_and_shares": "Hirshfeld's and Voronoi's, in our DFT code", "nearest_atoms_of_the_replaced_atom_Å": {"In": [2.63, 2.63, 2.64, 2.64]}, "by_charge": {"0": {"nearest_atoms_Å": {"In": [2.27, 2.27, 2.27, 2.27]}, "guest_off_its_site_Å": 0.01, "largest_move_of_a_host_atom_Å": 0.37, "the_cell's_moment_μB": 0, "highest_filled_orbital": {"eV": -0.14, "percent_on_the_guest": 1}, "lowest_empty_orbital": {"eV": 1.31, "percent_on_the_guest": 10}}}}}, "structure": {"host": {"relaxed_in": "r²SCAN+rVV10", "relaxed_by": "our DFT code", "cell": {"a": 6.082}, "sites": [["In", "4a", 0, 0, 0], ["As", "4c", 0.25, 0.25, 0.25]], "starting_structure": "a measured one from the Crystallography Open Database"}, "defect_in_r²SCAN+rVV10": {"supercell_vectors_Å": [[9.123, 0.0, -9.123], [0.0, 9.123, -9.123], [9.123, 9.123, 0.0]], "the_16_nearest_atoms_from_the_guest_by_charge_Å": {"0": [["In", -1.31, -1.32, -1.31], ["In", 1.32, -1.31, 1.32], ["In", 1.32, 1.31, -1.31], ["In", -1.31, 1.31, 1.32], ["As", -2.98, -0.02, -2.98], ["As", -2.98, -2.99, -0.01], ["As", -0.01, -2.99, -2.98], ["As", -2.98, 2.99, 0.03], ["As", 2.99, -2.98, 0.01], ["As", 0.04, 2.99, -2.98], ["As", 0.02, -2.99, 2.99], ["As", 2.99, -0.02, 2.99], ["As", -2.99, 0.02, 2.99], ["As", 2.99, 2.99, -0.03], ["As", 2.99, 0.02, -2.98], ["As", -0.03, 2.99, 2.99]]}}}, "notes": {"on all the methods": ["Charges from +2 to −2 were calculated, in a supercell of 54 atoms whose images lie 12.9 Å apart. There, at one mean-value k-point, away from Γ, VASP relaxed 22 defect structures with PBEsol, and then, with r²SCAN+rVV10, the best at each charge that the defect held. A relaxation stops, often at its first step in the second functional, once it is predicted to gain under 4 meV more in the first or 8 meV in the second (16 after its first step), and that gain is counted. One that runs out of steps may have up to 50 meV left. The size correction (after Kumagai and Oba) uses a static permittivity of 14.7, from our DFT code's perturbation theory with HSE06. Of the structures in PBEsol, 4 began from random distortions, at a charge of 0. Where PBEsol left other forms near the best there, the lowest few were relaxed in r²SCAN+rVV10 too. Last, two in PBEsol began from the best structure of a nearby charge. That stage found no clearly lower state that is counted.", "An electron that might trap itself beside it wasn't sought.", "Only the nearest neighbours are listed, so longer bonds may be left out.", "Every value leaves out spin–orbit coupling, which in r²SCAN+rVV10 narrows the host's gap by 0.11 eV (80%).", "The host was relaxed with its symmetry kept. On a coarser k-mesh that both codes took, VASP's gap with the supercell's PAW files differs from our DFT code's in HSE06 by −0.006 eV (−1.5%), and in DD-RSH-CAM by −0.042 eV (−7.8%). The conduction-band bottom is set by our DFT code's gap, so depths below it from VASP's cells would change by as much against VASP's own.", "DD-RSH-CAM's share of exact exchange comes from the electronic permittivity in HSE06, since r²SCAN nearly closes the gap, and wasn't made self-consistent. Fitted to the screening in the random-phase approximation on r²SCAN's bands, its inverse range is 1.17 Å⁻¹.", "Spin–orbit coupling closes the host's gap in r²SCAN, or nearly does, and may invert its bands, so that gap's change may understate how far the edges move.", "The search can still miss a lower structure. In 91 settled defects of a random sample, twelve further random starting structures at each charge that they held lowered the least energy at some Fermi level by over 0.1 eV in 11, in r²SCAN's first supercell. The median of those falls was 0.4 eV (17% of the gap), and the largest 1.9 eV. Counting unstable charges too, 27 of 424 states fell by over 0.1 eV. This record's values include no such further random structures.", "To scale any error here, 0.1 eV is 23% of this crystal's gap in HSE06. The tests and other runs of ours that the methods' notes cite mostly used earlier builds of the programs."], "on r²SCAN+rVV10": ["Aligned by the mean electrostatic potential, HSE06's valence-band top lies 0.16 eV below r²SCAN+rVV10's, and its conduction-band bottom 0.14 eV above r²SCAN+rVV10's, whose gap is 0.13 eV with the supercell's settings. Unless it is said below, a deep level stays put while those edges move, so its depth changes by that edge's shift.", "With r²SCAN+rVV10, VASP also relaxed the states that are stable or nearly so in a larger supercell, of 128 atoms whose images lie 17.2 Å apart, and corrected them likewise. That changed their energies by −0.17 eV at 0. In that cell they and the perfect crystal were last relaxed with four k-points in place of one, which by itself changed their energies by up to 0.01 eV. The results include those changes, while the structures are the first cell's. Any other charge takes the change of the nearest one that was repeated. Counting from the valence-band top, the first cell alone gave no level in the gap. A still larger cell might move the formation energy by up to as much again, either way.", "The defect is neutral at every Fermi level, with no level in the gap.", "At a charge of 0, it has 4 In at 2.28 Å, where As had 4 In at 2.63 Å.", "With the Fermi level at the valence-band top, the formation energy is 3.96 eV at a charge of +2, 4.19 eV at +1 and 4.62 eV at −2. By these runs those charges are never stable, and in a larger cell the defect may not keep them.", "N₂ is taken as no richer than at 1000 K and 1 bar, and all else is at 0 K.", "The chemical potentials rest on energies at 0 K in r²SCAN+rVV10, by our DFT code, of the elements, the host and any competing phases, each relaxed within its symmetry and searched for lower magnetic states in small cells. Those phases were picked from lists of known and predicted crystals by earlier calculations and learned potentials' estimates, so one may have been missed. Unmeasured cells that seem to be only the host with a little of the guest weren't counted."], "on HSE06": ["Our DFT code then relaxed the perfect cell and five of the defect's structures in HSE06, on the same lattice but without dispersion forces. The perfect cell's atoms hardly moved. The valence-band top is the perfect cell's highest level, moved by HSE06's step from its k-point to the true top, and the gap of 0.4 eV is HSE06's by our DFT code.", "At each structure's end our DFT code searched for a lower electronic state, with the net spin free. The atoms were held in that search, so it can miss a state that is lower only once they have moved. For the states that count it found none more than 0.03 eV lower.", "With r²SCAN+rVV10, VASP also relaxed the states that are stable or nearly so in a larger supercell, of 128 atoms whose images lie 17.2 Å apart, and corrected them likewise. That changed their energies by −0.17 eV at 0. In that cell they and the perfect crystal were last relaxed with four k-points in place of one, which by itself changed their energies by up to 0.01 eV. HSE06 wasn't run in that cell, and its energies at those charges are given the same changes. Any other charge takes the change of the nearest one that was repeated.", "The defect is neutral at every Fermi level, with no level found in the gap. No positive state was found to be stable in the gap. No negative state was found to be stable in the gap.", "Counting from the valence-band top, the study from r²SCAN+rVV10's energies, in the same gap, has no level in the gap.", "At a charge of 0, it has 4 In at 2.28 Å, where As had 4 In at 2.63 Å.", "The defect's own relaxation in HSE06 gained 0.01 eV at +2, 0.02 eV at +1, 0.00 eV at 0, 0.01 eV at −1 and 0.01 eV at −2."], "on DD-RSH-CAM": ["Our DFT code then relaxed the perfect cell and five of the defect's structures in DD-RSH-CAM, on the same lattice but without dispersion forces. The perfect cell's atoms hardly moved. The valence-band top is the perfect cell's highest level, moved by DD-RSH-CAM's step from its k-point to the true top, and the gap of 0.5 eV is DD-RSH-CAM's by our DFT code. DD-RSH-CAM's share of exact exchange falls from 100% at short range to 8% at long range, which is the inverse of the crystal's electronic permittivity, and is half way between at 0.4 Å.", "At each structure's end our DFT code searched for a lower electronic state, with the net spin free. The atoms were held in that search, so it can miss a state that is lower only once they have moved. For the states that count it found none more than 0.03 eV lower.", "With r²SCAN+rVV10, VASP also relaxed the states that are stable or nearly so in a larger supercell, of 128 atoms whose images lie 17.2 Å apart, and corrected them likewise. That changed their energies by −0.17 eV at 0. In that cell they and the perfect crystal were last relaxed with four k-points in place of one, which by itself changed their energies by up to 0.01 eV. DD-RSH-CAM wasn't run in that cell, and its energies at those charges are given the same changes. Any other charge takes the change of the nearest one that was repeated.", "The defect is neutral at every Fermi level, with no level found in the gap. No positive state was found to be stable in the gap. No negative state was found to be stable in the gap.", "Counting from the valence-band top, the study from r²SCAN+rVV10's energies, in HSE06's gap of 0.4 eV, has no level in the gap.", "At a charge of 0, it has 4 In at 2.27 Å, where As had 4 In at 2.63 Å.", "The defect's own relaxation in DD-RSH-CAM gained 0.01 eV at +2, 0.01 eV at +1, 0.01 eV at 0, 0.01 eV at −1 and 0.02 eV at −2."]}, "run_times": ["HSE06 single point, with a search for lower states, in our DFT code (54 atoms): 15 s on one H200.", "HSE06 relaxation, with a search for lower states, in our DFT code, 6 runs (54 atoms): 17 to 37 s each on one H200.", "HSE06 band edges of the host in our DFT code (2 atoms): 7 s on 16 vCPUs (AMD EPYC).", "DD-RSH-CAM single point, with a search for lower states, in our DFT code (54 atoms): 33 s on one H200.", "DD-RSH-CAM relaxation, with a search for lower states, in our DFT code, 6 runs (54 atoms): 12 to 59 s each on one H200.", "DD-RSH-CAM band edges of the host in our DFT code (2 atoms): 28 s on 16 vCPUs (Intel Xeon).", "HSE06 single point of a reference in our DFT code, 2 runs (2 atoms): 8 to 65 s each on 8 vCPUs (AMD EPYC).", "r²SCAN+rVV10 single point, with a search for lower states, in our DFT code, 2 runs (54 atoms): 56 to 168 s each on 8 vCPUs (AMD EPYC, Intel Xeon).", "r²SCAN+rVV10 single point of a reference in our DFT code, 2 runs (2 atoms): 3 to 17 s each on 8 vCPUs (AMD EPYC, Intel Xeon)."]}